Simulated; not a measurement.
{"formula": "Sb2S3", "space_group": "Pnma", "property": "point defect", "of": {"defect": "Mg on Sb's site", "site": ["Sb", "4c", 0.3525, 0.25, 0.9652]}, "method": {"name": "DD-RSH-CAM supercell at one k-point, with the atoms relaxed from where r²SCAN+rVV10 left them after a search in PBEsol, and corrected for its size, with r²SCAN+rVV10's changes of energy in a larger supercell of 120 atoms", "program": "VASP 6.6.1, with our DFT code for the band gap and the permittivities, and pydefect 0.10.1 for the correction", "known_error": "Four deep acceptors' levels were 0.4 to 1.2 eV deeper than measured; those tests had no larger supercell and no relaxation in the hybrid."}, "notes": ["This Mg has no valence electron left to give once the defect's charge is −1, so at +1 the further holes are on the host's atoms. Only the nearest neighbours are listed, so longer bonds may be left out. An element's sites are numbered in the order in which the structure lists them.", "The remaining notes are on the crystal's structure and ground state.", "The gap in r²SCAN+rVV10 is typically 20 to 30% too narrow, by our tests."], "caution": "Some of these results are doubtful; see the notes after them.", "values": {"host_band_gap_eV": 1.75}, "structure": {"cell": {"a": 11.472, "b": 3.841, "c": 11.215}, "sites": [["Sb", "4c", 0.029, 0.25, 0.1734], ["Sb", "4c", 0.3525, 0.25, 0.9652], ["S", "4c", 0.0496, 0.25, 0.6224], ["S", "4c", 0.2048, 0.25, 0.3092], ["S", "4c", 0.376, 0.25, 0.5607]], "relaxed_in": "r²SCAN+rVV10", "starting_structure": "a measured one from the Crystallography Open Database"}, "ground_state": {"method": "r²SCAN+rVV10", "program": "our DFT code", "energy_above_hull_meV_per_atom": 0, "magnetic_order": "none"}, "notes_on_the_results": {"notes": ["Charges from +1 to −1 were calculated, in a supercell of 60 atoms whose images lie 11.2 Å apart. There, at one mean-value k-point, away from Γ, VASP relaxed 27 defect structures with PBEsol, and then, with r²SCAN+rVV10, the best at each charge that the defect held. A relaxation stops, often at its first step in the second functional, once it is predicted to gain under 4 meV more in the first or 8 meV in the second, and that gain is counted. One that runs out of steps may have up to 50 meV left. The size correction (after Kumagai and Oba) uses a static permittivity of 11 to 124 by axis. Each of two sites of Sb had its own search through the charges. The numbers here are for the site Sb2, on which the defect costs least in PBEsol at a charge of −1.", "VASP then relaxed the perfect cell and three of the defect's structures in DD-RSH-CAM, on the same lattice but without dispersion forces. The perfect cell's atoms moved by up to 0.06 Å, which gained 0.57 eV, and the defect's structures were given the same moves beforehand. The valence-band top is the perfect cell's highest level, moved by r²SCAN's step from its k-point to the true top. The gap of 1.75 eV is DD-RSH-CAM's by our DFT code on r²SCAN's structure, less the 0.04 eV by which relaxing narrowed it at the cell's k-point. These values leave out spin–orbit coupling, which narrows the ground state's gap by 0.05 eV. DD-RSH-CAM's share of exact exchange falls from 100% at short range to 9% at long range, which is the inverse of the crystal's electronic permittivity, and is half way between at 0.4 Å.", "With r²SCAN+rVV10, VASP also relaxed the states that are stable or nearly so in a larger supercell, of 120 atoms whose images lie 16.0 Å apart, and corrected them likewise. That changed their energies by +0.04 eV at +1 and +0.02 eV at −1. DD-RSH-CAM wasn't run in that cell, and its energies at those charges are given the same changes.", "As the Fermi level rises through the gap, the defect's charge seems to go from +1 to −1. (+1/−1) isn't settled: at a charge of 0, the search for a trapped hole found only one that has at most a quarter of its orbital on any one atom, and whose depth this method can't give. Whatever that state's energy, the charges +1 and −1 cross 0.50 eV above the valence-band top and 1.25 eV below the conduction-band bottom, so the acceptor level is at least that deep. The charge of +1 may not be stable at all, since the state at a charge of 0 may lie lower.", "Counting from the valence-band top, the study from r²SCAN+rVV10's energies, in HSE06's gap of 1.8 eV, has (+1/−1) unsettled at 0.28 eV.", "At a charge of −1, it has 5 S at 2.45 to 2.59 Å, where Sb had 5 S at 2.41 to 2.81 Å, and lies 0.3 Å off the site. At a charge of +1, it has 5 S at 2.45 to 2.65 Å, where Sb had 5 S at 2.41 to 2.81 Å (of which 1 S is now 3.35 Å away), and lies 0.8 Å off the site, and one S atom has moved 1.0 Å towards the defect's site, and two S have formed a bond of 2.06 Å.", "The defect's own relaxation in DD-RSH-CAM gained 0.23 eV at +1 and 0.06 eV at −1.", "The levels on the other site are only for information, and are from r²SCAN+rVV10's energies in the first supercell, counted from HSE06's valence-band top. On Sb1 it costs 0.16 eV more in mid-gap, and has (+1/−1) at 0.44 eV.", "These further numbers aren't settled. A state at a charge of 0 isn't counted, since a carrier is held only weakly or loosely, and a distortion that wasn't calculated might trap it. If it is counted, then by DD-RSH-CAM's own states, at +1, 0 and −1, (0/−1) lies 0.63 eV inside the valence band, and the uncounted state at a charge of 0 misses being stable by 1.13 eV.", "The remaining notes are on the crystal's structure and ground state.", "Only estimates put some other structures of this formula higher, so one may still be lower. They rest partly on a stored DFT result in ABINIT's r²SCAN, shifted by a fit to the scale of our DFT code's r²SCAN+rVV10, and partly on a structure that a learned potential relaxed, and DFT didn't."]}, "run_times": {"this_property": ["Our DFT code, r²SCAN DFPT permittivity and Born charges with their ground state (20 atoms, 32 k-points, further k-points of its own for the field's response): 79 s on 16 vCPUs (AMD EPYC).", "Our DFT code, RPA@r²SCAN dielectric matrix at one q-point with its ground state (20 atoms, 2 k-points, 2,061 empty bands, 150 eV screening cutoff): 2.0 min on 16 vCPUs (Intel Xeon).", "Our DFT code, DD-RSH-CAM single point (20 atoms, 32 k-points): 63 s on 32 vCPUs (AMD EPYC).", "Our DFT code, DD-RSH-CAM's screened stand-in single point with band energies (20 atoms, 32 k-points, bands at 1 k-point): 82 s on 32 vCPUs (AMD EPYC).", "Our DFT code, r²SCAN single point, 2 runs (20 atoms): 10 s (20 k-points) and 14 s (90 k-points) on 4 vCPUs.", "Our DFT code, r²SCAN single point with band energies, 6 runs (20 atoms): from 13 s (48 k-points, bands at 4 k-points) to 35 s (20 k-points, bands at 16 k-points) on 4 vCPUs, summing to 2.1 min.", "Our DFT code, HSE06 single point with band energies (20 atoms, 32 k-points, bands at 2 k-points): 1.9 min on 32 vCPUs (AMD EPYC).", "Our DFT code, r²SCAN DFPT Γ-point phonons, permittivity and Born charges with their ground state (20 atoms, 32 k-points, further k-points of its own for the field's response): 2.3 min on 16 vCPUs (AMD EPYC).", "Our DFT code, r²SCAN DFPT Γ-point phonons with their ground state (20 atoms, 126 k-points): 2.0 min on 16 vCPUs (AMD EPYC).", "pydefect, finite-size charge corrections, 35 runs: 2 to 5 s each on 4 vCPUs, summing to 96 s.", "Its runs, timed or not, include those on the perfect crystal, and the semilocal search for the defect's structures."]}}